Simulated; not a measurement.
{"material": "Nb₃Sn on AlGaN₂(10-10)", "family": "contacts to nitride semiconductors", "design": {"semiconductor": "AlGaN2", "face": "(10-10)", "contact": "Nb3Sn"}, "name": "Nb₃Sn on AlGaN₂(10-10)", "semiconductor": "AlGaN2", "semiconductor_face": "(10-10)", "contact": "Nb3Sn", "contact_structure": "relaxed from COD 1523423", "contact_space_group": "Pm-3n", "spin": "none, so any magnetic order is left out", "terminating_element": null, "segregated_element": null, "method": "Periodic cells of alternating semiconductor and contact, each with two interfaces and its own orientation of the contact, which takes the strain. The learned potential PET-MAD chose each cell's endings and arrangement. Our DFT code then relaxed all but the semiconductor's middle in r²SCAN (PAW, 480 eV). A barrier joins r²SCAN's Fermi level to the bulk's HSE06 band edges through the electrostatic potential in that middle, with spin–orbit coupling in the valence edge. It is the named face's, and the interface energy is the mean of that face's and the opposite one's. The interface energy is against the bulk semiconductor and the strained contact, whose strain energy is the learned potential's, at the chemical potentials given, which are in the middle of any range that is left free, and against the pure element for any added atoms. That with no reservoir has each cell at the potentials that favour it least, of those that the two crystals allow with the difference between the two mixed elements held as given. A relaxation has settled once its forces are under 0.12 eV/Å and the next step promises under 0.03 eV, or once they are under 0.35 eV/Å and two steps have gained under 0.03 eV.", "check_against_measurements": {"summary": "This method failed its comparison with measurements on such contacts. Against published electron barriers of 13 contacts on GaN and AlN, it was 1.16 eV off (root mean square), though studies of n-type and p-type layers differ by more than that among themselves. Within one study, the difference between two contacts was 1.00 eV off, which is worse than the 0.42 eV of predicting none. AlGaN₂, BN, most compounds and interface energies are unchecked. That comparison came before the search was made to favour stoichiometric faces, and a rerun of most of its cases was still worse than predicting none. The calculated gaps of GaN and AlN are 3.15 and 5.61 eV, against a measured 3.43 (Liu et al., MRS Proceedings) and 6.02 (Physical Review B 82, 075208, 2010). So these values are this method's, and aren't known to be a real contact's.", "properties": {}}, "notes": ["with one cell, the barrier is that of the arrangement found, and another search could give a different one", "this face is nonpolar, but the ordered crystal's two sides differ, so the barrier is one side's, and is rough, as the potential's slope in the semiconductor's middle is followed in a straight line to the face", "every interface is clean and at 0 K; the search lets the outer 3 to 4 Å of each crystal mix, which for a reactive metal can take up most or all of the contact, as that may be only 11 Å thick", "the search is short and can miss the lowest arrangement, and the barriers have no image lowering or band bending", "the k-mesh is shifted to leave out the zone's centre, so states at a band's very edge aren't sampled; a negative barrier means that the Fermi level lies in the band, and its size is rough", "VASP supplied the band edges' small steps from the k-mesh to the true extrema, and the spin–orbit shift", "the two mixed elements' chemical potentials differ as the energies of formation of AlN and GaN do, or as nearly as the contact allows", "in choosing the cells, any more or less N than a stoichiometric face has was priced at whichever end of the semiconductor's range of chemical potentials favours it least", "AlGaN₂ is an ordered crystal, which stands for the alloy with equal parts"], "electron_barrier_eV": 1.81, "hole_barrier_eV": 2.37, "hse06_band_gap_eV": 4.18, "interface_energy_J_per_m2": 1.56, "interface_energy_with_no_reservoir_J_per_m2": 1.58, "values_are": "means over the cells", "cells_without_a_result": 0, "barrier_standard_error_eV": 0.27, "barrier_standard_error_is": "from the 0.27 eV by which such a contact's cells usually scatter", "chemical_potentials_against_the_elements_eV": {"Al": -2.6, "Ga": -0.65, "N": -0.65, "Nb": -0.17, "Sn": -0.51}, "cells": [{"contact_face": "(210)", "contact_strains_percent": [6.1, -3.9], "area_angstrom2": 64.1, "formula": "Al32Ga36N68Nb35Sn12", "electron_barrier_eV": 1.81, "hole_barrier_eV": 2.37, "interface_energy_J_per_m2": 1.56, "rough_electron_barrier_at_the_opposite_face_eV": 1.72, "k_mesh": [6, 2, 1], "largest_force_eV_per_angstrom": 0.099, "relaxation_settled": true, "thickest_mixed_layer_angstrom": 0.0, "contact_atoms": 47, "contact_atoms_over_3.6_angstrom_from_the_semiconductors": 31, "structure_from_the_learned_potential": {"lattice_angstrom": [[0.0, 5.098, 0.0], [-12.582, 0.0, 0.0], [-3.524, -1.194, 37.64]], "species": ["Nb", "Nb", "Nb", "Sn", "Nb", "Nb", "Nb", "Sn", "Nb", "Nb", "Sn", "Nb", "Nb", "Nb", "Ga", "Ga", "N", "N", "N", "N", "Ga", "Ga", "Al", "N", "Al", "N", "Al", "Al", "N", "N", "N", "N", "N", "N", "Ga", "Ga", "Ga", "Ga", "Al", "N", "Al", "N", "Al", "N", "Al", "N", "Ga", "N", "Ga", "N", "Ga", "N", "Ga", "N", "Al", "N", "Al", "N", "Al", "N", "Al", "N", "Ga", "N", "Ga", "N", "Ga", "N", "Ga", "N", "Al", "N", "Al", "N", "Al", "N", "Al", "N", "Ga", "N", "Ga", "N", "Ga", "N", "Ga", "N", "Al", "N", "Al", "N", "Al", "N", "Al", "N", "Ga", "N", "Ga", "N", "Ga", "N", "Ga", "N", "Al", "N", "Al", "N", "Al", "N", "Al", "N", "Ga", "N", "Ga", "N", "Ga", "N", "Ga", "N", "Al", "Al", "Al", "Al", "N", "N", "N", "N", "N", "N", "Ga", "Ga", "N", "N", "Ga", "Ga", "Al", "Al", "N", "N", "Al", "Al", "N", "N", "N", "N", "N", "Ga", "Ga", "Ga", "Ga", "N", "Nb", "Nb", "Nb", "Nb", "Sn", "Nb", "Sn", "Nb", "Sn", "Nb", "Nb", "Nb", "Sn", "Nb", "Nb", "Nb", "Sn", "Nb", "Nb", "Nb", "Sn", "Nb", "Nb", "Nb", "Sn", "Nb", "Nb", "Nb", "Sn", "Nb", "Nb", "Nb", "Sn"], "cartesian_positions_angstrom": [[-12.365, 2.097, -14.871], [-4.904, 3.354, -14.405], [-4.916, 0.783, -14.36], [-11.013, 4.723, -14.261], [-1.748, 4.681, -14.25], [-7.99, 4.639, -14.144], [-9.726, 2.154, -13.574], [-2.546, 2.115, -13.278], [-7.262, 1.9, -12.545], [-0.027, 3.279, -12.489], [-5.985, 4.479, -11.911], [-0.006, 0.686, -11.681], [-2.967, 4.64, -11.631], [-9.384, 4.982, -11.561], [-10.927, 2.652, -10.535], [-4.435, 2.429, -10.536], [-4.593, 0.472, -10.498], [-7.953, 0.8, -10.469], [-10.959, 0.604, -10.414], [-1.624, 0.578, -10.398], [-1.63, 2.6, -10.413], [-8.137, 2.798, -10.33], [-4.712, 5.056, -8.668], [-4.72, 3.152, -8.699], [-7.856, 0.105, -8.632], [-11.004, 3.212, -8.653], [-11.004, 5.109, -8.607], [-1.576, 5.079, -8.589], [-1.57, 3.189, -8.578], [-7.879, 3.301, -8.55], [-6.273, 0.59, -7.749], [-12.577, 0.571, -7.718], [-3.159, 0.554, -7.721], [-9.436, 0.617, -7.712], [-6.27, 2.548, -7.738], [-12.57, 2.528, -7.716], [-3.164, 2.516, -7.705], [-9.458, 2.57, -7.675], [-6.287, 0.01, -5.906], [-6.288, 3.211, -5.923], [-3.15, 0.001, -5.891], [-3.15, 3.205, -5.909], [-12.58, 0.004, -5.887], [-12.577, 3.208, -5.912], [-9.433, 0.02, -5.886], [-9.442, 3.228, -5.888], [-7.864, 2.55, -4.994], [-7.864, 0.584, -4.994], [-4.718, 2.55, -4.994], [-4.718, 0.584, -4.994], [-1.573, 2.55, -4.994], [-1.573, 0.584, -4.994], [-11.009, 2.55, -4.994], [-11.009, 0.584, -4.994], [-4.718, 0.012, -3.178], [-4.718, 3.217, -3.178], [-1.573, 0.012, -3.178], [-1.573, 3.217, -3.178], [-11.009, 0.012, -3.178], [-11.009, 3.217, -3.178], [-7.864, 0.012, -3.178], [-7.864, 3.217, -3.178], [-6.291, 2.55, -2.27], [-6.291, 0.584, -2.27], [-3.145, 2.55, -2.27], [-3.145, 0.584, -2.27], [-12.582, 2.55, -2.27], [-12.582, 0.584, -2.27], [-9.436, 2.55, -2.27], [-9.436, 0.584, -2.27], [-3.145, 0.012, -0.454], [-3.145, 3.217, -0.454], [-12.582, 0.012, -0.454], [-12.582, 3.217, -0.454], [-9.436, 0.012, -0.454], [-9.436, 3.217, -0.454], [-6.291, 0.012, -0.454], [-6.291, 3.217, -0.454], [-4.718, 2.55, 0.454], [-4.718, 0.584, 0.454], [-1.573, 2.55, 0.454], [-1.573, 0.584, 0.454], [-11.009, 2.55, 0.454], [-11.009, 0.584, 0.454], [-7.864, 2.55, 0.454], [-7.864, 0.584, 0.454], [-1.573, 0.012, 2.27], [-1.573, 3.217, 2.27], [-11.009, 0.012, 2.27], [-11.009, 3.217, 2.27], [-7.864, 0.012, 2.27], [-7.864, 3.217, 2.27], [-4.718, 0.012, 2.27], [-4.718, 3.217, 2.27], [-3.145, 2.55, 3.178], [-3.145, 0.584, 3.178], [-12.582, 2.55, 3.178], [-12.582, 0.584, 3.178], [-9.436, 2.55, 3.178], [-9.436, 0.584, 3.178], [-6.291, 2.55, 3.178], [-6.291, 0.584, 3.178], [-12.582, 0.012, 4.994], [-12.582, 3.217, 4.994], [-9.436, 0.012, 4.994], [-9.436, 3.217, 4.994], [-6.291, 0.012, 4.994], [-6.291, 3.217, 4.994], [-3.145, 0.012, 4.994], [-3.145, 3.217, 4.994], [-1.572, 2.551, 5.884], [-1.572, 0.591, 5.888], [-11.005, 2.555, 5.9], [-11.002, 0.59, 5.905], [-7.864, 2.554, 5.906], [-7.864, 0.586, 5.918], [-4.722, 2.551, 5.893], [-4.726, 0.588, 5.901], [-1.568, 5.11, 7.679], [-4.746, 5.105, 7.699], [-10.982, 5.115, 7.707], [-7.865, 5.109, 7.727], [-1.57, 3.218, 7.709], [-4.733, 3.212, 7.726], [-10.993, 3.22, 7.736], [-7.866, 3.214, 7.747], [-3.16, 0.586, 8.558], [-12.566, 0.596, 8.572], [-3.143, 2.542, 8.587], [-12.581, 2.552, 8.602], [-9.421, 0.589, 8.668], [-6.306, 0.578, 8.663], [-6.293, 2.544, 8.641], [-9.435, 2.556, 8.658], [-3.173, 5.105, 10.326], [-12.558, 5.128, 10.351], [-3.137, 3.222, 10.413], [-0.012, 3.249, 10.427], [-9.392, 5.132, 10.486], [-6.328, 5.111, 10.483], [-6.288, 3.211, 10.491], [-9.429, 3.238, 10.513], [-1.574, 0.628, 11.111], [-11.006, 0.652, 11.279], [-4.72, 0.613, 11.269], [-4.664, 2.594, 11.39], [-7.856, 2.548, 11.418], [-11.059, 2.696, 11.441], [-1.577, 2.657, 11.46], [-7.861, 0.596, 11.457], [-1.728, 0.224, 13.036], [-11.044, 0.674, 13.287], [-4.365, 0.272, 13.268], [-8.117, 0.74, 13.719], [-6.195, 3.155, 13.772], [-12.513, 3.314, 13.94], [-9.536, 3.284, 13.956], [-2.993, 2.589, 14.085], [-0.546, 0.929, 15.399], [-5.899, 0.912, 15.586], [-7.592, 3.433, 16.198], [-10.677, 4.668, 16.311], [-4.483, 3.523, 16.342], [-1.325, 3.494, 16.347], [-10.719, 2.138, 16.351], [-3.231, 0.956, 16.76], [-8.231, 0.882, 17.389], [-0.806, 0.914, 18.175], [-2.58, 3.454, 18.64], [-5.783, 2.168, 18.59], [-12.049, 3.45, 18.68], [-5.793, 4.74, 18.612], [-8.935, 3.433, 18.606], [-10.734, 0.895, 19.19], [-3.299, 0.906, 19.791], [-8.36, 0.894, 20.417], [-10.149, 3.444, 21.011], [-0.788, 2.164, 21.032], [-7.054, 3.447, 20.956], [-0.786, 4.741, 21.034], [-3.968, 3.445, 21.066], [-5.771, 0.906, 21.486], [-10.908, 0.894, 22.15]]}, "structure_relaxed_in_r2scan": {"lattice_angstrom": [[0.0, 5.098, 0.0], [-12.582, 0.0, 0.0], [-3.652, -1.201, 37.561]], "species": ["Nb", "Nb", "Nb", "Sn", "Nb", "Nb", "Nb", "Sn", "Nb", "Nb", "Sn", "Nb", "Nb", "Nb", "Ga", "Ga", "N", "N", "N", "N", "Ga", "Ga", "Al", "N", "Al", "N", "Al", "Al", "N", "N", "N", "N", "N", "N", "Ga", "Ga", "Ga", "Ga", "Al", "N", "Al", "N", "Al", "N", "Al", "N", "Ga", "N", "Ga", "N", "Ga", "N", "Ga", "N", "Al", "N", "Al", "N", "Al", "N", "Al", "N", "Ga", "N", "Ga", "N", "Ga", "N", "Ga", "N", "Al", "N", "Al", "N", "Al", "N", "Al", "N", "Ga", "N", "Ga", "N", "Ga", "N", "Ga", "N", "Al", "N", "Al", "N", "Al", "N", "Al", "N", "Ga", "N", "Ga", "N", "Ga", "N", "Ga", "N", "Al", "N", "Al", "N", "Al", "N", "Al", "N", "Ga", "N", "Ga", "N", "Ga", "N", "Ga", "N", "Al", "Al", "Al", "Al", "N", "N", "N", "N", "N", "N", "Ga", "Ga", "N", "N", "Ga", "Ga", "Al", "Al", "N", "N", "Al", "Al", "N", "N", "N", "N", "N", "Ga", "Ga", "Ga", "Ga", "N", "Nb", "Nb", "Nb", "Nb", "Sn", "Nb", "Sn", "Nb", "Sn", "Nb", "Nb", "Nb", "Sn", "Nb", "Nb", "Nb", "Sn", "Nb", "Nb", "Nb", "Sn", "Nb", "Nb", "Nb", "Sn", "Nb", "Nb", "Nb", "Sn", "Nb", "Nb", "Nb", "Sn"], "cartesian_positions_angstrom": [[-12.322, 2.147, -14.832], [-4.803, 3.344, -14.392], [-4.809, 0.784, -14.329], [-10.981, 4.757, -14.221], [-1.636, 4.679, -14.24], [-7.949, 4.624, -14.13], [-9.643, 2.192, -13.496], [-2.448, 2.114, -13.293], [-7.195, 1.891, -12.505], [-0.017, 3.338, -12.392], [-5.936, 4.461, -11.963], [-0.012, 0.73, -11.725], [-2.963, 4.614, -11.654], [-9.41, 5.021, -11.549], [-10.879, 2.621, -10.51], [-4.47, 2.429, -10.548], [-4.582, 0.458, -10.503], [-7.986, 0.822, -10.436], [-10.97, 0.595, -10.396], [-1.626, 0.586, -10.4], [-1.73, 2.568, -10.389], [-8.174, 2.805, -10.346], [-4.711, 5.053, -8.672], [-4.725, 3.155, -8.684], [-7.865, 0.107, -8.639], [-11.007, 3.215, -8.639], [-11.009, 5.106, -8.599], [-1.58, 5.079, -8.6], [-1.579, 3.196, -8.567], [-7.88, 3.306, -8.555], [-6.275, 0.591, -7.747], [-12.584, 0.574, -7.714], [-3.16, 0.559, -7.718], [-9.441, 0.62, -7.702], [-6.279, 2.55, -7.746], [-12.576, 2.53, -7.723], [-3.172, 2.519, -7.704], [-9.454, 2.573, -7.68], [-6.288, 0.01, -5.916], [-6.29, 3.21, -5.918], [-3.15, 0.002, -5.899], [-3.151, 3.206, -5.9], [-12.582, 0.004, -5.894], [-12.576, 3.207, -5.907], [-9.434, 0.02, -5.891], [-9.441, 3.227, -5.883], [-7.864, 2.55, -4.994], [-7.864, 0.584, -4.994], [-4.718, 2.55, -4.994], [-4.718, 0.584, -4.994], [-1.573, 2.55, -4.994], [-1.573, 0.584, -4.994], [-11.009, 2.55, -4.994], [-11.009, 0.584, -4.994], [-4.718, 0.012, -3.178], [-4.718, 3.217, -3.178], [-1.573, 0.012, -3.178], [-1.573, 3.217, -3.178], [-11.009, 0.012, -3.178], [-11.009, 3.217, -3.178], [-7.864, 0.012, -3.178], [-7.864, 3.217, -3.178], [-6.291, 2.55, -2.27], [-6.291, 0.584, -2.27], [-3.145, 2.55, -2.27], [-3.145, 0.584, -2.27], [-12.582, 2.55, -2.27], [-12.582, 0.584, -2.27], [-9.436, 2.55, -2.27], [-9.436, 0.584, -2.27], [-3.145, 0.012, -0.454], [-3.145, 3.217, -0.454], [-12.582, 0.012, -0.454], [-12.582, 3.217, -0.454], [-9.436, 0.012, -0.454], [-9.436, 3.217, -0.454], [-6.291, 0.012, -0.454], [-6.291, 3.217, -0.454], [-4.718, 2.55, 0.454], [-4.718, 0.584, 0.454], [-1.573, 2.55, 0.454], [-1.573, 0.584, 0.454], [-11.009, 2.55, 0.454], [-11.009, 0.584, 0.454], [-7.864, 2.55, 0.454], [-7.864, 0.584, 0.454], [-1.573, 0.012, 2.27], [-1.573, 3.217, 2.27], [-11.009, 0.012, 2.27], [-11.009, 3.217, 2.27], [-7.864, 0.012, 2.27], [-7.864, 3.217, 2.27], [-4.718, 0.012, 2.27], [-4.718, 3.217, 2.27], [-3.145, 2.55, 3.178], [-3.145, 0.584, 3.178], [-12.582, 2.55, 3.178], [-12.582, 0.584, 3.178], [-9.436, 2.55, 3.178], [-9.436, 0.584, 3.178], [-6.291, 2.55, 3.178], [-6.291, 0.584, 3.178], [-12.582, 0.012, 4.994], [-12.582, 3.217, 4.994], [-9.436, 0.012, 4.994], [-9.436, 3.217, 4.994], [-6.291, 0.012, 4.994], [-6.291, 3.217, 4.994], [-3.145, 0.012, 4.994], [-3.145, 3.217, 4.994], [-1.572, 2.549, 5.886], [-1.572, 0.591, 5.879], [-11.004, 2.554, 5.905], [-11.001, 0.591, 5.897], [-7.864, 2.555, 5.919], [-7.862, 0.587, 5.917], [-4.723, 2.551, 5.901], [-4.727, 0.588, 5.896], [-1.568, 5.109, 7.678], [-4.75, 5.108, 7.705], [-10.978, 5.117, 7.708], [-7.862, 5.115, 7.74], [-1.571, 3.218, 7.698], [-4.735, 3.213, 7.724], [-10.988, 3.222, 7.728], [-7.863, 3.217, 7.751], [-3.16, 0.589, 8.541], [-12.565, 0.6, 8.553], [-3.142, 2.543, 8.594], [-12.58, 2.552, 8.598], [-9.421, 0.596, 8.661], [-6.302, 0.585, 8.673], [-6.29, 2.551, 8.666], [-9.436, 2.561, 8.677], [-3.177, 5.11, 10.319], [-12.555, 5.134, 10.343], [-3.129, 3.228, 10.399], [-0.016, 3.256, 10.393], [-9.399, 5.14, 10.497], [-6.321, 5.127, 10.519], [-6.275, 3.224, 10.503], [-9.434, 3.248, 10.514], [-1.578, 0.639, 11.08], [-11.012, 0.662, 11.264], [-4.698, 0.618, 11.28], [-4.636, 2.598, 11.417], [-7.858, 2.567, 11.444], [-11.076, 2.713, 11.447], [-1.564, 2.667, 11.457], [-7.874, 0.612, 11.47], [-1.678, 0.25, 13.008], [-11.097, 0.661, 13.273], [-4.286, 0.324, 13.291], [-8.16, 0.744, 13.709], [-6.165, 3.163, 13.765], [-12.537, 3.256, 13.923], [-9.533, 3.284, 13.996], [-2.936, 2.621, 14.063], [-0.531, 0.88, 15.409], [-5.925, 0.9, 15.56], [-7.54, 3.451, 16.23], [-10.69, 4.659, 16.341], [-4.443, 3.505, 16.323], [-1.307, 3.447, 16.335], [-10.749, 2.13, 16.365], [-3.22, 0.947, 16.73], [-8.243, 0.899, 17.38], [-0.791, 0.92, 18.178], [-2.541, 3.447, 18.619], [-5.768, 2.176, 18.554], [-12.067, 3.452, 18.697], [-5.794, 4.742, 18.55], [-8.99, 3.443, 18.569], [-10.74, 0.896, 19.176], [-3.302, 0.906, 19.75], [-8.391, 0.901, 20.399], [-10.137, 3.438, 21.012], [-0.821, 2.165, 21.031], [-7.07, 3.456, 20.887], [-0.806, 4.739, 21.018], [-3.999, 3.448, 20.979], [-5.788, 0.915, 21.414], [-10.944, 0.886, 22.122]]}}], "run_times": ["structure search with the learned potential PET-MAD (183 atoms): 902 s on 16 vCPUs (AMD EPYC).", "r²SCAN relaxation in our DFT code (183 atoms): 759 s on 16 vCPUs (Intel Xeon).", "r²SCAN single point in our DFT code (183 atoms): 1,216 s on 16 vCPUs (Intel Xeon)."]}